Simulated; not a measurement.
{"formula": "SrPd2Bi2", "space_group": "P4/nmm", "property": "relaxed structure and formation energy", "method": {"name": "r²SCAN+rVV10", "program": "dft", "known_error": "On compounds with a large volume per atom in our tests, it missed measured formation enthalpies by 0.06 eV per atom and volumes by 1.7% on average. Its competing phases and elements may have used one too. Put on one zero, their energies agreed within 0.13 meV per atom in nine of ten, but about one magnetic run in fifty ended in another state."}, "notes": ["A learned potential took the relaxation's first steps, and DFT finished it. No distortion of lower symmetry was looked for, except any that an order of spins or orbitals brings, so the crystal may be unstable against one.", "The values with spin–orbit coupling rest on a further run, with no atom moved. All the others leave it out. In our tests on four compounds of Pb, formation energies lay 0.12 eV per atom below measured enthalpies on average without the coupling, and 0.03 below with it.", "The hull is built from a list of measured and predicted phases of these elements, in the same method. Most of those were relaxed by a learned potential and then loosely by DFT, which in a few left the potential's cell as it was.", "In our tests the cohesive energies of 22 transition metals missed by 0.4 eV per atom on average, and a compound carries its elements' errors in proportion.", "Without spin–orbit coupling, which lowers free atoms of Tl, Pb, Bi and Po, the cohesive energy is too high.", "The states at the Fermi level are averaged over about 0.1 eV.", "A label such as Pd1 counts that element's sites, in the structure's order.", "A real form can lie above another if it is made at high pressure or temperature. DFT can also misrank two forms, as r²SCAN puts rutile above anatase, and hcp Co above bcc."], "structure": {"origin_choice": 2, "cell": {"a": 4.817, "c": 10.844}, "sites": [["Sr", "2c", 0.25, 0.25, 0.2371], ["Pd", "2a", 0.75, 0.25, 0], ["Pd", "2c", 0.25, 0.25, 0.6288], ["Bi", "2b", 0.75, 0.25, 0.5], ["Bi", "2c", 0.25, 0.25, 0.8762]], "relaxed_in": "r²SCAN+rVV10", "before_relaxation": {"source": "a calculated one from the Materials Project", "space_group": "P4/nmm", "origin_choice": 2, "cell": {"a": 4.84, "c": 10.937}, "sites": [["Sr", "2c", 0.25, 0.25, 0.2345], ["Pd", "2a", 0.75, 0.25, 0], ["Pd", "2c", 0.25, 0.25, 0.6291], ["Bi", "2b", 0.75, 0.25, 0.5], ["Bi", "2c", 0.25, 0.25, 0.8757]]}}, "values": {"formation_energy_eV_per_atom": -0.631, "energy_above_hull_meV_per_atom": 6, "cohesive_energy_eV_per_atom": 3.82, "band_gap_eV": 0.0, "states_at_fermi_level_per_eV_per_atom": 0.45, "unenhanced_sommerfeld_coefficient_mJ_per_K2_per_mol_of_atoms": 1.06, "density_g_per_cm3": 9.48, "volume_Å3_per_atom": 25.16, "magnetic_order": "none", "formation_energy_with_spin_orbit_eV_per_atom": -0.587, "band_gap_with_spin_orbit_eV": 0.0, "states_at_fermi_level_with_spin_orbit_per_eV_per_atom": 0.48, "dimensions_of_bonding": 3, "is_polar": false, "nearest_neighbours_Å": {"Pd–Bi": 2.68, "Sr–Pd": 3.52}, "neighbours": {"Sr": "8 Pd (4 at 3.52 and 4 at 3.70 Å) and 8 Bi (4 at 3.62 and 4 at 3.73 Å) [1 more Bi at 3.91 Å]", "Pd1": "4 Bi at 2.76 Å, 4 Pd at 3.41 Å and 4 Sr at 3.52 Å", "Pd2": "5 Bi (1 at 2.68 and 4 at 2.78 Å) and 4 Sr at 3.70 Å", "Bi1": "4 Pd at 2.78 Å, 4 Bi at 3.41 Å and 4 Sr at 3.73 Å [distorted cuboctahedron]", "Bi2": "5 Pd (1 at 2.68 and 4 at 2.76 Å) and 4 Sr at 3.62 Å [1 more Sr at 3.91 Å]"}, "lowest_mixture_of_other_formulas": [{"formula": "SrPdBi", "space_group": "Pnma", "share_of_atoms": 0.6, "formation_energy_eV_per_atom": -0.833, "structure_is_by_analogy": true}, {"formula": "PdBi", "space_group": "P6_3/mmc", "share_of_atoms": 0.4, "formation_energy_eV_per_atom": -0.306, "structure_is_from": "the Materials Project"}], "energy_above_that_mixture_meV_per_atom": -9}, "measured": ["Measured: band gap 0 eV (CaBe2Ge2 type, a metal, no gap)."], "notes_on_the_results": {"notes": ["The formation energy is relative to fcc Sr (ferromagnetic in r²SCAN+rVV10, unlike the real metal; the moments lower it by about 8 meV per atom), fcc Pd (ferromagnetic in r²SCAN+rVV10, unlike the real metal; the moments lower it by about 10 meV per atom) and rhombohedral Bi.", "The crystal lies 6 meV per atom above another structure of this formula, one from the Materials Project in space group P2_1/m. That structure has a formation energy of −0.637 eV per atom and 25.1 Å³ per atom, and is listed with 10 atoms in its primitive cell. On its own mesh of k-points, that structure's gap is zero in r²SCAN+rVV10. The Materials Project or the COD lists a sample in that space group.", "The relaxed crystal is itself among the listed phases, one from the Materials Project, and the Materials Project or the COD lists a sample in its space group.", "No lower state came from starting with parallel or opposed spins."]}, "run_times": {"relaxation_and_ground_state": ["The learned potential PET-MAD, first guess at the structure, which DFT may not use (10 atoms): 14 s on 4 vCPUs (AMD EPYC).", "r²SCAN+rVV10 single point, 7 runs (10 atoms): from 10 s (128 k-points, light settings) to 20 s (384 k-points) on 4 vCPUs (AMD EPYC), summing to 97 s.", "r²SCAN+rVV10 single point, 3 runs (20 atoms, 64 k-points, spin-polarised, light settings): 15 to 21 s each on 16 vCPUs (AMD EPYC), summing to 55 s.", "r²SCAN+rVV10 relaxation (10 atoms, 144 k-points, 5 steps): 7 s on 16 vCPUs (AMD EPYC).", "r²SCAN+rVV10 single point with band energies (10 atoms, 192 k-points, bands at 101 k-points): 13 s on 16 vCPUs (AMD EPYC).", "r²SCAN+rVV10 single point with density of states (10 atoms, 72 k-points, 576-point k-mesh for the density of states): 7 s on 16 vCPUs (AMD EPYC).", "r²SCAN+rVV10+SOC single point with density of states (10 atoms, 72 k-points, 576-point k-mesh for the density of states): 24 s on 16 vCPUs (AMD EPYC).", "Together these used 36 vCPU-minutes."]}}